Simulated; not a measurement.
{"property": "binding energies and charge levels of a defect pair", "host": "monoclinic HfO₂", "formula": "HfO2", "space_group": "P2_1/c", "defect": "Al on a site of Hf next to Ba on a site of Hf", "symbol": "Al_Hf–Ba_Hf", "method": "The defects' values and the gaps are calculated by DFT, and not measured. The main ones are the hybrid HSE06's, with PBE0's and r²SCAN's beside them where those were obtained. The program is the DFT code, a plane-wave PAW code, at 420 eV, with one mean-value k-point in each supercell. In every functional the cell is held at r²SCAN's lattice, and the host's sites and the distances between them are r²SCAN's. At each charge r²SCAN relaxed many starts in the small cell (sites, bonds made or broken, spins and random moves), and the best of those in the main cell. HSE06 then relaxed the best few at the charges that might be stable, with further starts where a carrier might settle on one atom. PBE0, whose gap is wider, relaxed HSE06's lowest states again. Charged cells have Kumagai and Oba's correction (Phys. Rev. B 89, 195205), by our own code, with the static permittivity. Band edges are the perfect crystal's in the same functional, a hybrid's from a coarse mesh plus r²SCAN's change to a fine one, and they aren't shifted to the measured gap. As a check of the size, r²SCAN's lowest structures were relaxed again in the large cell. There is no spin–orbit coupling, dispersion term or vibrational energy. Each run's spin is collinear and fixed. Open shells with no net spin were tried only on dangling bonds in a covalent crystal, or where some moments had turned over by themselves. Holes on separate anions were mostly tried only with parallel spins, so their net spin is undecided.", "known_error": "Against 60 measured levels of pairs, most of them in Si and none a deep one in an oxide, this method's HSE06 missed by 0.09 eV on average and by at most 0.42, so close levels or spins may be in the wrong order, and 14 of the 60 came out metastable or at or beyond a band's edge. Against 18 measured binding energies HSE06 missed by 0.21 eV on average and by at most 0.74, nearly always binding too strongly. Other functionals' values weren't checked against measurements. Levels in wide-gap oxides and nitrides are probably less sure, since they move with the share of exact exchange. The large cell moved about 95% of r²SCAN's levels and bindings by 0.09 eV or less, though it tends to move a layered host's further. Searching 61 defects again, with three times the random moves, found a lower state in HSE06 for 5 of them, by 0.2 to 0.5 eV, and at 7 of 183 stable charges.", "definitions": "The two parts are nearest neighbours of their kinds of site, and an interstitial lies beside its partner or on an atom beside it. A binding energy is the separate parts' energy less the pair's, so it's positive where they attract. At a fixed charge the parts share it in the cheapest way that their counted states allow, which may leave a hole (h⁺) or an electron (e⁻) to the crystal. At a given Fermi level each has its own stable charge, and electrons come and go at that level. A neutral defect is the lowest of its neutral state and its charged ones with their carriers given to the crystal, at the band's edge or self-trapped. Each charge has the lowest sites, shape and spin that were found for it, so a level may join states on unlike sites. Levels are thermodynamic. Stable charges, structures and unlabelled values are HSE06's. A level at or just beyond an edge is of a localised state, and may lie inside the real gap, above all where HSE06's is too narrow. Another functional's values are for the same charges, from its own valence band, and may lie outside its own gap. They're left out where no such state was obtained in it, or its lowest isn't counted. A state isn't counted if a carrier has over 30% of its weight spread on the far half of the atoms, so shallow, hydrogen-like levels are missing, and such a donor or acceptor shows as charged across the gap. Nor is one in which the host breaks down at an extreme charge, by joining its anions with more holes than the parts bring or by further atoms leaving their sites, though most that have a milder charge's shape do count, as do most pairs with v_O at +2. Such states weren't searched in full. A state's energy is its cell's less the perfect cell's, with its electrons exchanged at the valence band's top and no reservoir for its atoms. Its nearest atoms are in Å from its middle. An atom's moment is the spin in its share of the cell, which can be a neighbour's dangling bond's. A small v is a vacancy.", "notes_with_values_in_HSE06_unless_they_name_another_method": ["Some of these results are doubtful; see the notes after them."], "band_gap_eV": {"HSE06": 5.69, "PBE0": 6.45, "r2SCAN": 4.59}, "binding_energies": {"at_fixed_charge": [{"reaction": "Al_Hf(0) + Ba_Hf(0) → Al_Hf–Ba_Hf(0)", "binding_eV": {"HSE06": 2.05, "PBE0": 2.06, "r2SCAN": 2.09, "r2SCAN_in_the_large_cell": 2.07}}, {"reaction": "Al_Hf(-1) + Ba_Hf(0) → Al_Hf–Ba_Hf(-1)", "binding_eV": {"HSE06": 2.05, "PBE0": 2.06, "r2SCAN": 2.03, "r2SCAN_in_the_large_cell": 1.98}}, {"reaction": "Al_Hf(-1) + Ba_Hf(-2) → Al_Hf–Ba_Hf(-3)", "binding_eV": {"HSE06": 0.58, "PBE0": 0.59, "r2SCAN": 0.6, "r2SCAN_in_the_large_cell": 0.52}}], "by_fermi_level_in_HSE06": [{"fermi_level": "the host's own trapped hole's", "reaction": "Al_Hf(+1) + Ba_Hf(+1) + 2 e⁻ → Al_Hf–Ba_Hf(0)", "doubt": "Undecided, since in HSE06 it would move by -1.7 eV with the rearranged states that aren't counted.", "binding_eV": {"HSE06": 1.06}}, {"fermi_level": "mid-gap", "reaction": "Al_Hf(-1) + Ba_Hf(-2) → Al_Hf–Ba_Hf(-3)", "binding_eV": {"HSE06": 0.58}}, {"fermi_level": "the conduction band's bottom", "reaction": "Al_Hf(-1) + Ba_Hf(-2) → Al_Hf–Ba_Hf(-3)", "binding_eV": {"HSE06": 0.58}}], "between_neutral_defects_in_HSE06": {"binding_eV": {"HSE06": 2.05}, "with_their_carriers_in_the_crystal": []}, "further_apart_in_r2SCAN": {"charge": -3, "about": "Some pairings beyond nearest neighbours, on the nearest pair's kinds of site, each relaxed once at its spin, with no search. A negative energy means that it's bound more strongly.", "pairings": [{"sites_apart_Å": 4.54, "energy_above_the_nearest_pair_eV": {"r2SCAN": 0.87}}]}}, "stable_charges_in_HSE06": [0, -1, -3], "charge_transition_levels": [{"transition": "(0/-1)", "above_valence_band_eV": {"HSE06": 0.84, "PBE0": 1.22, "r2SCAN": 0.26, "r2SCAN_in_the_large_cell": 0.28}, "below_conduction_band_in_HSE06_eV": 4.85}, {"transition": "(-1/-3)", "above_valence_band_eV": {"HSE06": 2.3, "PBE0": 2.69, "r2SCAN": 1.51, "r2SCAN_in_the_large_cell": 1.54}, "below_conduction_band_in_HSE06_eV": 3.39}], "levels_of_metastable_charges_between": [{"transition": "(-1/-2)", "above_valence_band_eV": {"HSE06": 2.31, "PBE0": 2.7, "r2SCAN": 1.38, "r2SCAN_in_the_large_cell": 1.4}, "below_conduction_band_in_HSE06_eV": 3.37}, {"transition": "(-2/-3)", "above_valence_band_eV": {"HSE06": 2.29, "PBE0": 2.68, "r2SCAN": 1.64, "r2SCAN_in_the_large_cell": 1.68}, "below_conduction_band_in_HSE06_eV": 3.4}], "parts_alone": {"Al_Hf": {"stable_charges_in_HSE06": [1, 0, -1], "charge_transition_levels": [{"transition": "(+1/0)", "above_valence_band_eV": {"HSE06": 0.48, "PBE0": 0.86}, "below_conduction_band_in_HSE06_eV": 5.21}, {"transition": "(0/-1)", "above_valence_band_eV": {"HSE06": 0.84, "PBE0": 1.22, "r2SCAN": 0.19, "r2SCAN_in_the_large_cell": 0.19}, "below_conduction_band_in_HSE06_eV": 4.85}]}, "Ba_Hf": {"stable_charges_in_HSE06": [1, 0, -2], "charge_transition_levels": [{"transition": "(+1/0)", "above_valence_band_eV": {"HSE06": 0.71, "r2SCAN": 0.14}, "below_conduction_band_in_HSE06_eV": 4.97}, {"transition": "(0/-2)", "above_valence_band_eV": {"HSE06": 1.57, "PBE0": 1.95, "r2SCAN": 0.79, "r2SCAN_in_the_large_cell": 0.81}, "below_conduction_band_in_HSE06_eV": 4.12}], "levels_of_metastable_charges_between": [{"transition": "(0/-1)", "above_valence_band_eV": {"HSE06": 1.62, "PBE0": 2.01, "r2SCAN": 0.71, "r2SCAN_in_the_large_cell": 0.7}, "below_conduction_band_in_HSE06_eV": 4.06}, {"transition": "(-1/-2)", "above_valence_band_eV": {"HSE06": 1.51, "PBE0": 1.89, "r2SCAN": 0.88, "r2SCAN_in_the_large_cell": 0.92}, "below_conduction_band_in_HSE06_eV": 4.18}]}}, "states": [{"method": "HSE06", "charge": 0, "stable_for_fermi_levels_eV": [0.0, 0.84], "net_spin_μB": 1, "structure": "One O lies between the sites, with 1 O at 1.44 Å, 1 Al at 1.91 Å, 2 Hf at 2.25 to 2.81 Å and 1 Ba at 2.72 Å. One Al lies 0.50 Å from a 7-fold site of Hf, with 5 O at 1.78 to 1.96 Å. One Ba lies 0.62 Å from a 7-fold site of Hf, with 9 O at 2.37 to 3.28 Å. A 3-fold site of O is empty, 1.22 Å from the O, 2.42 Å from the Al and 1.51 Å from the Ba. Its largest moments, in μB, are 0.69 on O and 0.23 on O.", "energy_eV": {"HSE06": 24963.938}, "of_which_Kumagai_Oba_correction_eV": 0, "nearest_atoms": ["O -0.86 -0.04 -0.52", "Al -0.85 -1.55 0.64", "Ba 1.46 1.19 0.17", "O -2.10 0.04 -1.27", "O 0.83 -2.17 0.65", "O -1.95 -2.63 1.62", "O -0.17 -0.45 2.07", "O -1.58 -2.51 -0.91", "Hf -0.52 1.12 -2.42", "O 2.79 -0.18 1.58", "O 0.91 3.50 0.49", "O 1.14 2.11 -2.17", "O -2.63 0.06 1.49", "O 3.15 -0.20 -1.23", "O 3.10 2.59 1.74", "O -1.52 2.59 -1.00", "O 0.67 -0.47 -2.88", "Hf -3.15 1.50 0.06", "O 3.59 2.65 -1.08", "O 0.24 5.58 -0.24"], "next_state_found": {"method": "HSE06", "higher_by_eV": {"HSE06": 0.15}, "net_spin_μB": 1, "structure": "One O lies between the sites, with 1 O at 1.44 Å, 1 Al at 1.90 Å, 2 Hf at 2.23 to 2.82 Å and 1 Ba at 2.72 Å. One Al lies 0.49 Å from a 7-fold site of Hf, with 5 O at 1.80 to 1.97 Å. One Ba lies 0.63 Å from a 7-fold site of Hf, with 9 O at 2.36 to 3.33 Å. A 3-fold site of O is empty, 1.21 Å from the O, 2.42 Å from the Al and 1.52 Å from the Ba. Its largest moments, in μB, are 0.63 on O and 0.30 on O."}}, {"method": "HSE06", "charge": -1, "stable_for_fermi_levels_eV": [0.84, 2.3], "net_spin_μB": 0, "structure": "One O lies between the sites, with 1 O at 1.44 Å, 1 Al at 1.91 Å, 2 Hf at 2.25 to 2.80 Å and 1 Ba at 2.69 Å. One Al lies 0.50 Å from a 7-fold site of Hf, with 5 O at 1.79 to 1.96 Å. One Ba lies 0.66 Å from a 7-fold site of Hf, with 8 O at 2.35 to 2.98 Å. A 3-fold site of O is empty, 1.24 Å from the O, 2.43 Å from the Al and 1.46 Å from the Ba.", "energy_eV": {"HSE06": 24964.777}, "of_which_Kumagai_Oba_correction_eV": 0.287, "nearest_atoms": ["O -0.87 -0.03 -0.52", "Al -0.85 -1.53 0.65", "Ba 1.46 1.14 0.15", "O -2.10 0.05 -1.26", "O 0.83 -2.14 0.66", "O -1.94 -2.62 1.63", "O -0.17 -0.44 2.09", "O -1.58 -2.49 -0.90", "Hf -0.52 1.16 -2.40", "O 0.83 3.34 0.70", "O 2.81 -0.17 1.60", "O -2.62 0.07 1.49", "O 1.15 2.13 -2.18", "O 3.19 -0.20 -1.24", "O 3.16 2.59 1.74", "O -1.50 2.60 -1.00", "O 0.68 -0.45 -2.86", "Hf -3.13 1.53 0.07", "O 3.60 2.66 -1.09"], "next_state_found": {"method": "HSE06", "higher_by_eV": {"HSE06": 0.22}, "net_spin_μB": 0, "structure": "One O lies between the sites, with 1 O at 1.44 Å, 1 Al at 1.98 Å, 1 Hf at 2.20 Å and 1 Ba at 2.70 Å. One Al lies 0.64 Å from a 7-fold site of Hf, with 5 O at 1.77 to 1.98 Å. One Ba lies 0.62 Å from a 7-fold site of Hf, with 9 O at 2.35 to 3.34 Å. A 3-fold site of O is empty, 1.36 Å from the O, 2.62 Å from the Al and 1.45 Å from the Ba."}}, {"method": "HSE06", "charge": -2, "stable_for_fermi_levels_eV": null, "net_spin_μB": 1, "structure": "One Al lies 0.39 Å from a 7-fold site of Hf, with 5 O at 1.82 to 1.99 Å. One Ba lies 0.55 Å from a 7-fold site of Hf, with 8 O at 2.36 to 3.11 Å. Those two atoms are 3.58 Å apart. Its largest moments, in μB, are 0.52 on O and 0.45 on O.", "energy_eV": {"HSE06": 24967.092}, "of_which_Kumagai_Oba_correction_eV": 0.771}, {"method": "HSE06", "charge": -3, "stable_for_fermi_levels_eV": [2.3, 5.69], "net_spin_μB": 0, "structure": "One Al lies 0.32 Å from a 7-fold site of Hf, with 5 O at 1.78 to 2.02 Å. One Ba lies 0.45 Å from a 7-fold site of Hf, with 8 O at 2.37 to 3.21 Å. Those two atoms are 3.59 Å apart.", "energy_eV": {"HSE06": 24969.379}, "of_which_Kumagai_Oba_correction_eV": 1.448, "nearest_atoms": ["Al -1.23 -1.29 0.22", "Ba 1.23 1.29 -0.22", "O -0.77 0.09 -0.81", "O 0.38 -2.16 0.37", "O -2.35 -2.55 1.23", "O -0.57 -0.40 1.84", "O -2.01 -2.38 -1.30", "O -2.95 0.06 1.04", "O 0.40 3.44 0.36", "O 2.43 -0.15 1.27", "O 0.66 2.21 -2.49", "O 2.82 -0.17 -1.64", "O 2.77 2.69 1.42", "O 3.21 2.72 -1.46"], "next_state_found": {"method": "HSE06", "higher_by_eV": {"HSE06": 0.15}, "net_spin_μB": 0, "structure": "One Al lies 0.46 Å from a 7-fold site of Hf, with 5 O at 1.79 to 2.02 Å. One Ba lies 0.44 Å from a 7-fold site of Hf, with 8 O at 2.36 to 3.04 Å. Those two atoms are 3.20 Å apart."}}, {"method": "HSE06", "charge": -4, "stable_for_fermi_levels_eV": null, "net_spin_μB": 1, "structure": "One Al lies 0.34 Å from a 7-fold site of Hf, with 5 O at 1.76 to 2.05 Å. One Ba lies 0.46 Å from a 7-fold site of Hf, with 8 O at 2.37 to 3.14 Å. Those two atoms are 3.54 Å apart. Its largest moments, in μB, are 0.24 on Hf.", "energy_eV": {"HSE06": 24975.526}, "of_which_Kumagai_Oba_correction_eV": 2.208}, {"method": "HSE06", "charge": -5, "stable_for_fermi_levels_eV": null, "net_spin_μB": 0, "structure": "One Al lies 0.35 Å from a 7-fold site of Hf, with 5 O at 1.75 to 2.04 Å. One Ba lies 0.46 Å from a 7-fold site of Hf, with 8 O at 2.37 to 3.10 Å. Those two atoms are 3.51 Å apart.", "energy_eV": {"HSE06": 24981.753}, "of_which_Kumagai_Oba_correction_eV": 3.107}], "search": {"charges_tried": [-5, -4, -3, -2, -1, 0, 1], "r2SCAN_relaxations_in_the_small_cell": 431, "r2SCAN_relaxations_in_the_main_cell": 39, "HSE06_relaxations": 35}, "host_crystal": {"lattice": "relaxed in r²SCAN", "primitive_cell_Å": ["5.1140 0.0000 -0.0063", "0.0000 5.1815 0.0000", "-0.8642 0.0000 5.2243"], "atoms_Å": ["Hf 0.8923 0.2168 1.5230", "Hf 3.3574 4.9648 3.6950", "Hf 3.7896 2.8075 1.0828", "Hf 0.4602 2.3740 4.1351", "O -0.1845 3.8465 2.7241", "O 4.4343 1.3350 2.4938", "O 4.0022 1.2557 5.1060", "O 0.2476 3.9258 0.1120", "O 1.6318 0.8613 3.4243", "O 2.6180 4.3202 1.7937", "O 2.1859 3.4521 4.4058", "O 2.0639 1.7294 0.8121"], "static_permittivity_in_r2SCAN_xx_yy_zz": [19.8, 18.3, 15.0], "supercells": {"small": {"atoms": 96, "nearest_image_Å": 10.6}, "main": {"atoms": 144, "nearest_image_Å": 12.4, "matrix": [[-1, 2, -1], [1, 2, 1], [2, -1, -1]], "k_point": [0.23, -0.23, -0.208]}, "large": {"atoms": 288, "nearest_image_Å": 15.9}}}, "notes_on_the_results": {"notes_with_values_in_HSE06_unless_they_name_another_method": ["Al_Hf–Ba_Hf(0) has more of the host's atoms off their sites than at -3, so its further carriers may be held by the rearranged host as much as by the defect.", "Al_Hf–Ba_Hf(-1) has more of the host's atoms off their sites than at -3, so its further carriers may be held by the rearranged host as much as by the defect.", "Al_Hf–Ba_Hf(+1) has a state in which atoms of the host have joined or left their sites to take the further holes, which isn't counted. It would lie under the less positive charges for a Fermi level below 0.51 eV.", "Al_Hf(+1) has a state in which atoms of the host have joined or left their sites to take the further holes, which isn't counted. It would lie under the less positive charges for a Fermi level below 1.15 eV. The state that is given lies 0.98 eV above it.", "Al_Hf(+2) has a state in which atoms of the host have joined or left their sites to take the further holes, which isn't counted. It would lie under the less positive charges for a Fermi level below 0.94 eV.", "Ba_Hf(+1) has more of the host's atoms off their sites than at -2, so its further carriers may be held by the rearranged host as much as by the defect.", "Ba_Hf(+1) wasn't searched in full, and its shape wasn't carried to further charges or to pairs, so a pair's binding against it may be too weak.", "Ba_Hf(0) has more of the host's atoms off their sites than at -2, so its further carriers may be held by the rearranged host as much as by the defect.", "Ba_Hf(+2) has a state in which atoms of the host have joined or left their sites to take the further holes, which isn't counted. It would lie under the less positive charges for a Fermi level below 0.75 eV.", "In HSE06 the host traps a hole by itself, 0.10 eV from the band's edge, so a further one that a defect holds no more than 0.05 eV deeper isn't counted."]}, "run_times": ["search of many r²SCAN relaxations, four at a time, in the small cell, 10 runs (96 atoms): 1,937 to 4,762 s each on 16 vCPUs (AMD EPYC).", "r²SCAN relaxation, in the main cell, 41 runs: 79 to 614 s each on 8 vCPUs (AMD EPYC).", "HSE06 band edges, in the primitive cell (12 atoms): 17 s on 32 vCPUs (AMD EPYC).", "r²SCAN band edges, in the primitive cell, 2 runs (12 atoms): 8 to 42 s each on 32 vCPUs (AMD EPYC).", "HSE06 relaxation, in the main cell, 36 runs: 7 to 52 s each on one H100.", "r²SCAN relaxation, in the large cell: 94 s on 32 vCPUs (AMD EPYC).", "r²SCAN relaxation, in the large cell, 4 runs: 7 to 14 s each on one H100.", "PBE0 relaxation, in the main cell, 5 runs: 6 to 12 s each on one H100.", "PBE0 band edges, in the primitive cell (12 atoms): 15 s on 32 vCPUs (AMD EPYC)."]}